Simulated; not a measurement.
{"what": "The passage of one K atom through monolayer 1H-MoS₂ with one S vacancy in the upper face.", "series": ["Metals through monolayer 1H-MoS₂ with one S vacancy in the upper face (the metal changes)", "K through openings in monolayer 1H-MoS₂ (the opening changes)", "K through sheets with one chalcogen vacancy in the upper face (the sheet changes)"], "method": "Plane-wave PAW DFT in our DFT code, with a smooth cutoff about 450 eV, Gaussian smearing of 0.01 eV, a dipole correction and a search for lower electronic states at each minimum and top. Structures, and every value that names no other method, are from r²SCAN+rVV10 on Γ alone, at its own lattice constant. The values of HSE06+rVV10, rev-vdW-DF2, RPBE are single points at those structures, and not their own minima or saddles. HSE06's rVV10 has our DFT code's own fitted damping. RPBE has no dispersion. Each value under energies includes the change that r²SCAN+rVV10 gave on a Γ-centred 3×3 k-mesh. The periodic cell is neutral, with one guest, and the sheet free-standing, with no substrate, metal film or field. Energies are static, with no zero-point or thermal terms, and with collinear spin and no spin–orbit coupling.", "search": "The learned potential PET-MAD-S 1.6 proposed the structures: it dropped the atom on up to ten spots of each face (or of one, where they're alike) and put it at 16 random places in the sheet, all within 2.4 Å of the defect's middle, and relaxed 14 ways through, of which 2 had their minima relaxed in DFT. The minima and tops given here were then relaxed in r²SCAN+rVV10, with every atom free and the cell fixed, the tops by a climbing elastic band. The atom was also dropped into the widest channel in r²SCAN+rVV10 itself. The path is the lowest over all those hops, which may be joined through copies by symmetry. Hops that looked far lower than the highest weren't climbed. No path was tried on which the atom stays behind in place of one of the sheet's, so a lower route may exist.", "lab_check": "The barriers are unchecked, as we found no measured one for a metal's passage through a known opening. Against related measurements, mostly on supported sheets or bulk crystals, r²SCAN+rVV10 missed two of our marks. Taking a top under the free atom's energy plus 0.3 eV as passable, it gave 4 of 5 reported outcomes (3 of them inferred with DFT's help), but not the only one that was blocked, Au at bilayer silica. For K on graphene it gave a binding 46% (0.46 eV) stronger, and a height just over 7% lower, than those on graphite, against marks of 25% and 7%. It met our marks on 6 bond lengths in graphene's holes (1.2% off on average; 4 are EXAFS fits of N-doped carbon powders) and on adatoms' sites and magnetism (5 of 6 right, but not Co's site).", "known_errors": "The search can miss a lower path or minimum. A second one, with other random starts and twice the effort, moved 5 of 58 random cases' barriers by over 0.1 eV: one down by 0.4 eV (53%), and four up by 8 to 14%. Another learned potential led DFT to a barrier over 0.1 eV lower in 2 of 27 (by 4 to 5%), and to such a deeper minimum in 1 of 28 (by 7% of its binding). Cells about twice as large moved 10 barriers by 0.05 eV on average (1.5% of their mean, but 45% of the smallest), and their binding energies by up to 7%, though the cases that depend most on the k-mesh weren't among them. In 4 cases VASP, on the same structures, differed by up to 0.02 eV in the barrier (at most 8%) and up to 0.13 eV in the binding energy (29% of that one).", "definitions": "A minimum counts if the guest has pulled none of the sheet's atoms from its place and lies within 3.2 Å of the defect's axis, or else only where no other was found. A landing is the lowest such one that an atom dropped from that side relaxed into, which can lie within the sheet, or at which the proposed paths stopped at over 2.1 Å from the middle on that side, if the way from there has the same top. A barrier is the path's top over that landing, so it leaves out the energy to get away again afterwards. The binding energy is the free atom's and the empty sheet's, less that of the deepest minimum that counts, which needn't lie on the path. A height is over the sheet's middle plane, as that lies about the atom. The solid metal is bcc K.", "empty_sheet": {"cell": "Mo27S53", "unstrained_lattice_constant_A": 3.172, "faces_are_alike": false, "widest_straight_channel_radius_to_the_nuclei_A": 1.76, "cell_moment_muB": {"r²SCAN+rVV10": 0.0, "HSE06+rVV10": 0.0, "rev-vdW-DF2": 0.0, "RPBE": 0.0}, "highest_filled_and_lowest_empty_level_from_the_upper_vacuum_eV": {"r²SCAN+rVV10": [-6.08, -4.83], "HSE06+rVV10": [-6.37, -4.65]}, "about": "This is the lowest form that was found from starts near the plain cut. One whose atoms have hopped to other sites could be lower.", "largest_move_as_the_opening_relaxed_A": 0.1}, "free_atom_moment_muB": {"r²SCAN+rVV10": 1.0, "HSE06+rVV10": 1.0, "rev-vdW-DF2": 1.0, "RPBE": 1.0}, "energies": {"barrier_from_above_eV": {"r²SCAN+rVV10": 10.03, "HSE06+rVV10": 9.68, "rev-vdW-DF2": 9.65, "RPBE": 10.08}, "barrier_from_below_eV": {"r²SCAN+rVV10": 9.71, "HSE06+rVV10": 9.37, "rev-vdW-DF2": 9.32, "RPBE": 9.78}, "binding_energy_eV": {"r²SCAN+rVV10": 3.02, "HSE06+rVV10": 3.09, "rev-vdW-DF2": 2.63, "RPBE": 2.26}, "top_over_the_free_atom_eV": {"r²SCAN+rVV10": 7.01, "HSE06+rVV10": 6.59, "rev-vdW-DF2": 7.02, "RPBE": 7.82}, "deepest_minimum_over_the_solid_metal_eV": {"r²SCAN+rVV10": -2.1}, "top_over_the_solid_metal_eV": {"r²SCAN+rVV10": 7.93}, "deepest_minimum_over_an_adatom_on_the_perfect_sheet_eV": {"r²SCAN+rVV10": -1.08, "HSE06+rVV10": -1.18, "rev-vdW-DF2": -1.02, "RPBE": -1.04}, "top_over_an_adatom_on_the_perfect_sheet_eV": {"r²SCAN+rVV10": 8.95, "HSE06+rVV10": 8.5, "rev-vdW-DF2": 8.63, "RPBE": 9.04}}, "agreement": {"barrier_from_above": "The 4 functionals span 0.43 eV (4% of r²SCAN+rVV10's value), and agree on the sign.", "binding_energy": "The 4 functionals span 0.83 eV (27% of r²SCAN+rVV10's value), and agree on the sign.", "top_over_the_free_atom": "The 4 functionals span 1.23 eV (18% of r²SCAN+rVV10's value), and agree on the sign."}, "rates": {"about": "log₁₀ of the passages a second of an atom at the upper landing, by Arrhenius's law with an assumed, and not calculated, attempt frequency of 10¹³ per second. It leaves out getting away on the far side, and the atom's leaving by easier ways.", "at_100_C": {"r²SCAN+rVV10": -122.5, "HSE06+rVV10": -117.7, "rev-vdW-DF2": -117.3, "RPBE": -123.1, "spread_in_decades": 5.8}, "at_400_C": {"r²SCAN+rVV10": -62.1, "HSE06+rVV10": -59.5, "rev-vdW-DF2": -59.2, "RPBE": -62.5, "spread_in_decades": 3.2}}, "landing_from_above": {"height_A": 3.26, "nearest_neighbours_A": {"S": [3.43, 3.43], "Mo": [3.72, 3.74, 3.74]}, "guest_hirshfeld_moment_muB": 0.01, "guest_bader_charge_e": 0.88, "largest_move_of_a_sheet_atom_A": 0.08, "cell_moment_muB": {"r²SCAN+rVV10": 1.0, "HSE06+rVV10": 1.0, "rev-vdW-DF2": 1.0, "RPBE": 1.0}, "highest_filled_and_lowest_empty_level_from_the_upper_vacuum_eV": {"r²SCAN+rVV10": [-4.62, -4.05], "HSE06+rVV10": [-5.06, -3.85]}}, "landing_from_below": {"height_A": -4.01, "nearest_neighbours_A": {"S": [3.08, 3.09, 3.11]}, "guest_hirshfeld_moment_muB": 0.0, "guest_bader_charge_e": 0.9, "largest_move_of_a_sheet_atom_A": 0.08, "cell_moment_muB": {"r²SCAN+rVV10": 1.0, "HSE06+rVV10": 1.0, "rev-vdW-DF2": 1.0, "RPBE": 1.0}, "highest_filled_and_lowest_empty_level_from_the_upper_vacuum_eV": {"r²SCAN+rVV10": [-5.27, -4.67], "HSE06+rVV10": [-5.75, -4.47]}}, "top_of_the_path": {"height_A": -0.84, "nearest_neighbours_A": {"Mo": [2.49, 2.88, 2.88, 3.46, 3.46], "S": [2.52, 2.77, 2.77]}, "guest_hirshfeld_moment_muB": 0.03, "guest_bader_charge_e": 0.63, "sheet_bonds_opened": ["Mo–S from 2.37 to 5.00 Å"], "sheet_bonds_made": ["Mo–S from 4.06 to 2.52 Å", "Mo–S from 4.00 to 2.49 Å"], "largest_move_of_a_sheet_atom_A": 1.6, "cell_moment_muB": {"r²SCAN+rVV10": 1.0, "HSE06+rVV10": 1.0, "rev-vdW-DF2": 1.0, "RPBE": 1.0}, "highest_filled_and_lowest_empty_level_from_the_upper_vacuum_eV": {"r²SCAN+rVV10": [-5.55, -5.08], "HSE06+rVV10": [-5.79, -5.04]}, "energy_of_bending_the_sheet_alone_eV": 7.02}, "path": {"about": "From above to below, in r²SCAN+rVV10, without the finer mesh. Energies count from the landing from above, and the images' include the smearing's entropy.", "steps": [{"minimum_eV": 0.0, "height_A": 3.26, "nearest_neighbours_A": {"S": [3.43, 3.43], "Mo": [3.72, 3.74, 3.74]}}, {"hop": "climbed", "top_eV": 9.97, "images_height_A": [3.26, 2.72, 2.14, 0.65, -0.84, -2.77, -3.84, -3.97, -4.03], "images_eV": [0.0, 2.19, 5.27, 8.43, 9.97, 6.95, 4.35, 0.42, 0.36], "images_cell_moment_muB": [1.0, 1.0, 1.0, 1.0, 1.0, 1.0, 1.0, 1.0, 1.0]}, {"minimum_eV": 0.36, "height_A": -4.03, "nearest_neighbours_A": {"S": [3.07, 3.1, 3.11]}}, {"hop": "not climbed, as it looked far lower than the highest"}, {"minimum_eV": 0.32, "height_A": -4.01, "nearest_neighbours_A": {"S": [3.08, 3.09, 3.11]}}], "crosses_this_far_from_the_axis_A": 0.8, "higher_paths_tops_eV": [10.77]}, "structures": {"about": "Cartesian positions in Å, from r²SCAN+rVV10, of the guest and of 24 of the sheet's atoms about its way.", "cell": [[14.276, 8.242, 0.0], [-14.276, 8.242, 0.0], [0.0, 0.0, 17.0]], "empty": ["Mo 3.14 -1.81 -0.03", "Mo 1.53 0.89 -0.08", "S 3.08 0.00 1.52", "S 3.16 0.02 -1.60", "Mo 4.74 0.92 0.00", "Mo -1.53 0.89 -0.08", "S 0.00 0.00 -1.65", "S -1.54 2.67 1.52", "S -1.60 2.73 -1.60", "Mo 0.00 3.63 -0.03", "S 1.54 2.66 1.52", "S 1.60 2.73 -1.60", "Mo 3.16 3.65 0.00", "S 4.75 2.74 1.57", "S 4.76 2.75 -1.54", "Mo -3.14 -1.81 -0.03", "S -1.54 -2.66 1.52", "S -1.56 -2.75 -1.60", "Mo 1.58 -4.56 0.00", "Mo 0.00 -1.77 -0.08", "S 1.54 -2.66 1.52", "S 1.56 -2.75 -1.60", "S -3.08 0.00 1.52", "S -3.16 0.02 -1.60"], "landing_from_above": ["K 0.06 -0.03 3.15", "Mo 3.15 -1.82 -0.03", "Mo 1.55 0.95 -0.13", "S 3.06 0.02 1.50", "S 3.19 0.00 -1.60", "Mo 4.74 0.92 0.00", "Mo -1.51 0.87 -0.09", "S 0.01 -0.01 -1.68", "S -1.51 2.66 1.52", "S -1.60 2.74 -1.59", "Mo 0.01 3.65 -0.04", "S 1.54 2.69 1.52", "S 1.61 2.78 -1.63", "Mo 3.16 3.66 0.00", "S 4.74 2.74 1.56", "S 4.76 2.75 -1.55", "Mo -3.16 -1.83 -0.04", "S -1.56 -2.68 1.52", "S -1.61 -2.78 -1.63", "Mo 1.57 -4.56 0.00", "Mo -0.05 -1.81 -0.13", "S 1.51 -2.66 1.50", "S 1.60 -2.76 -1.61", "S -3.06 -0.02 1.52", "S -3.17 0.01 -1.59"], "landing_from_below": ["K 1.60 0.94 -4.09", "Mo 3.16 -1.83 -0.04", "Mo 1.60 0.87 -0.12", "S 3.10 -0.01 1.51", "S 3.22 -0.01 -1.62", "Mo 4.76 0.91 -0.01", "Mo -1.60 0.87 -0.11", "S -0.02 0.00 -1.64", "S -1.56 2.65 1.50", "S -1.60 2.76 -1.60", "Mo -0.01 3.64 -0.03", "S 1.55 2.65 1.49", "S 1.59 2.78 -1.60", "Mo 3.17 3.65 -0.01", "S 4.75 2.73 1.56", "S 4.77 2.75 -1.55", "Mo -3.16 -1.82 -0.03", "S -1.55 -2.65 1.53", "S -1.57 -2.75 -1.59", "Mo 1.58 -4.56 0.01", "Mo 0.00 -1.76 -0.07", "S 1.55 -2.65 1.52", "S 1.57 -2.75 -1.59", "S -3.10 -0.01 1.52", "S -3.21 0.00 -1.62"], "top_of_the_path": ["K 0.96 0.55 -1.03", "Mo 3.24 -1.86 -0.08", "Mo 2.92 1.68 0.00", "S 3.32 -0.09 1.54", "S 3.60 -0.07 -1.61", "Mo 5.15 0.67 0.08", "Mo -1.87 0.66 -0.45", "S -0.90 -0.52 -2.36", "S -1.47 2.41 1.28", "S -1.55 2.72 -1.72", "Mo 0.01 3.74 -0.08", "S 1.58 2.92 1.54", "S 1.74 3.15 -1.61", "Mo 3.16 4.13 0.08", "S 4.62 2.67 1.57", "S 4.69 2.71 -1.41", "Mo -3.35 -1.93 -0.14", "S -1.67 -2.66 1.39", "S -1.90 -3.04 -1.77", "Mo 1.54 -4.48 -0.06", "Mo -0.36 -1.95 -0.45", "S 1.35 -2.47 1.28", "S 1.58 -2.70 -1.72", "S -3.14 -0.11 1.38", "S -3.58 -0.13 -1.77"]}, "run_times": ["relaxation with r²SCAN+rVV10 in our DFT code (3 atoms): 6 s on 8 vCPUs (AMD EPYC).", "starting structures, relaxed by the learned potential PET-MAD-S 1.6 (80 atoms): 50 s on 4 vCPUs (AMD EPYC).", "r²SCAN+rVV10 relaxations in our DFT code, with searches for lower electronic states, 22 runs (80 to 81 atoms): 90 to 284 s each on 16 vCPUs (AMD EPYC).", "a search for resting places and paths, by the learned potential PET-MAD-S 1.6 (81 atoms): 1,574 s on 8 vCPUs (AMD EPYC).", "r²SCAN+rVV10 climbing elastic band in our DFT code, with a search for lower electronic states at its top, 2 runs (81 atoms): 2,442 to 3,197 s each on 16 vCPUs (AMD EPYC).", "single points in our DFT code, with searches for lower electronic states, by r²SCAN+rVV10, rev-vdW-DF2, RPBE, 5 runs (1 to 81 atoms): 61 to 751 s each on 16 vCPUs (AMD EPYC).", "HSE06+rVV10 single point in our DFT code, started from r²SCAN+rVV10's, with searches for lower electronic states, 5 runs (1 to 81 atoms): 13 to 74 s each on one H200.", "single points in our DFT code, with searches for lower electronic states, by r²SCAN+rVV10 (80 atoms): 204 s on 16 vCPUs (AMD EPYC).", "r²SCAN+rVV10 relaxation of the solid metal in our DFT code (1 atoms): 17 s on 8 vCPUs (AMD EPYC)."]}